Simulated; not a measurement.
{"formula": "K4Na2Si6O15", "space_group": "C2/c", "property": "point defect", "of": {"defect": "interstitial H"}, "method": {"name": "HSE06 supercell at one k-point, with the atoms held where r²SCAN left them after a search in PBEsol, and corrected for its size", "program": "VASP 6.6.1, with our DFT code for the band gap and the permittivities, and pydefect 0.10.1 for the correction", "known_error": "Hydrogen's levels were 0.09 eV from measured ones on average in eight semiconductors, though in wide gaps it came out deep where a shallow state is also seen."}, "notes": ["Charges from +1 to −1 were calculated, in a supercell of 108 atoms whose images lie 10.5 Å apart. There, at one mean-value k-point, away from Γ, VASP relaxed eleven defect structures with PBEsol, and then, with r²SCAN, the best at each charge that the defect held. A relaxation stops, often at its first step in the second functional, once it is predicted to gain under 4 meV more in the first or 8 meV in the second, and that gain is counted. One that runs out of steps may have up to 50 meV left. The size correction (after Kumagai and Oba) uses a static permittivity of 5.1 to 6.9 by axis.", "Only its likeliest places were calculated, so a lower one may have been missed. Only the nearest neighbours are listed, so longer bonds may be left out.", "The remaining notes are on the crystal's structure and ground state.", "The gap in r²SCAN is typically 20 to 30% too narrow, by our tests."], "caution": "Some of these results are doubtful; see the notes after them.", "structure": {"cell": {"a": 19.759, "b": 7.329, "c": 12.685, "beta": 117.91}, "sites": [["K", "8f", 0.0634, 0.1257, 0.1686], ["K", "8f", 0.2479, 0.3167, 0.1634], ["Na", "8f", 0.0813, 0.4121, 0.5904], ["Si", "8f", 0.0665, 0.2463, 0.887], ["Si", "8f", 0.1507, 0.1076, 0.5007], ["Si", "8f", 0.1746, 0.4531, 0.3856], ["O", "4e", 0, 0.7249, 0.25], ["O", "8f", 0.0422, 0.3157, 0.9815], ["O", "8f", 0.0867, 0.0254, 0.8961], ["O", "8f", 0.1321, 0.3089, 0.435], ["O", "8f", 0.1441, 0.1144, 0.6194], ["O", "8f", 0.1457, 0.3434, 0.9021], ["O", "8f", 0.1596, 0.4164, 0.2545], ["O", "8f", 0.234, 0.04, 0.5144]], "relaxed_in": "r²SCAN", "starting_structure": "a measured one from the Crystallography Open Database"}, "values": {"host_band_gap_eV": 5.99, "stable_charges": [1, -1], "transition_levels": [{"charges": "+1/-1", "above_valence_band_eV": 4.49, "below_conduction_band_eV": 1.5}]}, "ground_state": {"method": "r²SCAN", "program": "our DFT code", "energy_above_hull_meV_per_atom": 4, "magnetic_order": "none"}, "notes_on_the_results": {"notes": ["VASP then ran HSE06 on three of the defect's structures and on the perfect cell, with the atoms held. Those are the states that were stable in r²SCAN or might become so, and the hybrid hasn't tested any other charge. The valence-band top is the perfect cell's highest level, moved by r²SCAN's step from its k-point to the true top, and the gap of 6.0 eV is HSE06's by our DFT code.", "As the Fermi level rises through the gap, the defect's charge goes from +1 to −1. (+1/−1) lies 4.49 eV above the valence-band top and 1.50 eV below the conduction-band bottom. It takes more than one electron at once (negative U), and there the charge 0 lies 1.13 eV higher.", "Counting from the valence-band top, the study from r²SCAN's energies, in the same gap, has (+1/−1) at 4.37 eV.", "At a charge of +1, it has 1 O at 1.09 Å, and one O atom has moved 0.8 Å towards it. At a charge of −1, it has 1 Si at 1.63 Å.", "HSE06 often makes so wide a gap too narrow, by a few tenths of an eV or, in the widest, by over 2 eV, so levels may lie further from one edge or both than is given, and one just inside the true gap may be missed."]}, "run_times": {"this_property": ["Our DFT code, r²SCAN single point (54 atoms, 16 k-points): 23 s on 4 vCPUs (AMD EPYC).", "Our DFT code, HSE06 single point with band energies (54 atoms, 12 k-points, bands at 2 k-points): 6.3 min on 32 vCPUs (Intel Xeon).", "Our DFT code, r²SCAN single point with band energies (54 atoms, 30 k-points, bands at 4 k-points): 27 s on 4 vCPUs (Intel Xeon 6975P-C).", "Our DFT code, r²SCAN DFPT Γ-point phonons, permittivity and Born charges with their ground state (54 atoms, 16 k-points, further k-points of its own for the field's response): 2.1 min on 16 vCPUs (AMD EPYC).", "pydefect, finite-size charge corrections, 13 runs: 2 to 3 s each on 4 vCPUs (AMD EPYC), summing to 36 s.", "Its runs, timed or not, include those on the perfect crystal, and the semilocal search for the defect's structures."]}}